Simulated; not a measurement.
{"formula": "Ti6IrGa5", "space_group": "Immm", "property": "magnetic ground state among collinear orders", "method": {"name": "r²SCAN", "program": "dft", "known_error": "On metals with no moment on V to Ni or in an f shell in our tests, it told rightly whether a magnet has a net moment or is an antiferromagnet in 4 of 7, gave moments to 7 of 18 that have no magnetic order, and made weak magnets' moments several times too large. Its competing phases and elements may have used any of our builds. Put on one zero, their energies agreed within 0.13 meV per atom in nine of ten, but about one magnetic run in fifty ended in another state."}, "notes": ["The moments are spins alone, and a site's is that within a sphere whose radius is about 0.4 of its atom's shortest bond.", "A label such as Ti1 counts that element's sites, in the structure's order.", "The values with spin–orbit coupling rest on a further run, with no atom moved and the spins started along c. All the others leave it out."], "structure": {"cell": {"a": 3.934, "b": 7.85, "c": 11.885}, "sites": [["Ti", "4g", 0, 0.2436, 0], ["Ti", "8l", 0, 0.2537, 0.3333], ["Ir", "2b", 0, 0.5, 0.5], ["Ga", "2c", 0.5, 0.5, 0], ["Ga", "4i", 0, 0, 0.1635], ["Ga", "4j", 0.5, 0, 0.3377]], "relaxed_in": "r²SCAN", "starting_structure": "a calculated one from the Alexandria database"}, "values": {"magnetic_order": "antiferromagnetic", "kind_of_order_is_decided_in_this_method": false, "net_moment_μB_per_formula_unit": 0.0, "site_moments_μB": {"Ti1": [0.2, -0.2], "Ti2": [0.17, -0.17]}, "with_spin_orbit": {"sizes_of_spin_moments_μB": {"Ti": 0.15}}, "without_it_on_the_same_k_points": {"sizes_of_spin_moments_μB": {"Ti": 0.17}}}, "ground_state": {"method": "r²SCAN", "program": "dft", "energy_above_hull_meV_per_atom": 15}, "notes_on_the_results": {"notes": ["The magnetic order is undecided, since the lowest states are too close to rank with confidence. One of them has a net moment of 0.5 μB per formula unit, and the values are for another. Spins are opposed in half of the Ti1–Ti2 pairs at 2.79 Å and in half of the Ti2–Ti2 pairs at 2.79 Å. The spins form (110) layers 1.8 Å apart, two up and two down. Only some starts reach its moments, and DFT often gives such a metal moments that the real one lacks, so this one's may not be real.", "This is the lowest state found from eight collinear starts. With the full k-points, and relaxed only where that promised a gain, this state lies 0.4 meV per Ti below the state without moments. Relaxing this order promised next to no gain, so its structure is the one to which the parallel start relaxed."]}}